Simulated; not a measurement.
{"formula": "Zn3Ga3Al2", "space_group": "P-1", "property": "optical response and colour of a metal", "method": {"name": "r²SCAN", "program": "dft", "known_error": "In our tests on 21 metals, its reflectance near 633 nm missed the measured one by 4 percentage points in the median, but by 19 to 28 in copper, TiN and AuAl₂, and in an earlier test by 38 in VN."}, "notes": ["The spectrum is that of independent particles, without local fields or spin–orbit coupling. The free electrons' damping isn't calculated, but taken as 0.1 eV. The transitions between bands are smeared by 0.1 eV, and their lifetimes, which would smooth peaks and dips, are left out.", "A reflectance is a flat surface's at normal incidence, and the colour is that of its mirror reflection in daylight. They and ε are means over polarisations. The film is free-standing and has that mean ε, and the sunlight is AM1.5G. The sphere is far smaller than the wavelength, and a value for a range is a mean over photon energy. The dip is the lowest clear local minimum from 390 to 750 nm, and its place is only rough.", "The lowest plasmon is taken as the first energy at which ε₁ rises through zero with an ε₂ under 2, or under 5 if that zero is sharp. The strongest peak of energy loss can lie far higher. Over 8 eV ε₁ often grazes zero, so the plasmon can be many eV wide, and another zero could have counted. Its energy hasn't been tested against measurement."], "structure": {"cell": {"a": 4.105, "b": 3.974, "c": 8.102, "alpha": 81.5, "beta": 85.4, "gamma": 93.59}, "sites": [["Zn", "1a", 0, 0, 0], ["Zn", "2i", 0.1838, 0.6642, 0.7401], ["Ga", "1e", 0.5, 0.5, 0], ["Ga", "2i", 0.3107, 0.8486, 0.2586], ["Al", "2i", 0.2474, 0.2544, 0.501]], "relaxed_in": "r²SCAN", "starting_structure": "a calculated one from the Alexandria database"}, "values": {"unscreened_plasma_energy_of_free_electrons_eV": 9.41, "least_unscreened_plasma_energy_over_polarisations_eV": 8.48, "polarisation_of_plasmon_and_onset": "in the direction in which the crystal conducts best", "lowest_plasmon_eV": 14.02, "interband_onset_eV": null, "reflectance_percent": {"450 nm": 87, "550 nm": 85, "633 nm": 84, "650 nm": 84}, "permittivity_at_633_nm": {"ε1": -44, "ε2": 34}, "dip_in_reflectance": {"wavelength_nm": 700, "reflectance_percent": 83}, "interband_ε2": {"0.5 eV": 173, "0.75 eV": 101, "1 eV": 71, "1.25 eV": 53, "1.5 eV": 44, "2 eV": 32, "3 eV": 9.3, "5 eV": 1.6}, "plasmonic_quality_−ε1/ε2_at_633_nm": 1.3, "colour_CIELAB": {"L*": 94, "a*": 0, "b*": -1, "C*": 1}, "sunlight_absorbed_by_an_opaque_piece_percent": 14, "daylight_through_a_10_nm_film_percent": 8, "width_of_hyperbolic_range_eV": 0.0, "absorption_of_a_small_sphere_in_water_um2_per_um3": {"400 to 700 nm": 3.8, "700 to 1350 nm": 1.3}, "mean_interband_ε2_from_800_to_2500_nm": 80}, "ground_state": {"method": "r²SCAN", "program": "dft", "energy_above_hull_meV_per_atom": 84, "magnetic_order": "none"}, "notes_on_the_results": {"notes": ["The free electrons' plasma energy is 9.41 eV (10.4 at 43° from b, 9.2 at 53° from b and 8.5 at 22° from c). The plasmon is given for light polarised in the direction in which the crystal conducts best. With the transitions between bands, the lowest plasmon lies at 14.02 eV, where that polarisation's ε₁ rises through zero and ε₂, with the free electrons' part, is 0.26.", "For light polarised in the direction in which the crystal conducts best, the ε₂ of the transitions between bands is already over 1 at 0.3 eV, the lowest energy that is looked at, so no onset is given. A clear window, in which it stays under 1 just above the plasmon, is looked for only where the plasmon lies under 5 eV.", "At 633 nm, depending on the polarisation, the reflectance runs from 80 to 88%, a contrast of 8 points.", "The absorption of a small sphere of it in water has no strong, clear peak between 0.5 and 5 eV, but rises to 33 μm² per μm³ by 5 eV. The sphere's plasmon needs ε₁ near −3.5 and a small ε₂."]}, "run_times": {"this_property": ["r²SCAN single point with independent-particle optics (8 atoms, 528 k-points, 264-point k-mesh for the optics, 84 bands, k·p interpolation between the k-points): 72 s on 16 vCPUs (AMD EPYC)."]}}